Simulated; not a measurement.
{"formula": "Al5Ge", "space_group": "Cmmm", "property": "phonon-limited electrical resistivity", "method": {"name": "Harmonic phonons and their coupling to the electrons by linear response in r²SCAN, without spin–orbit coupling, and then the Boltzmann equation, whose result our own script scales to the converged plasma energy", "program": "dft", "known_error": "In our tests it gave 0.35 to 1.6 times the measured resistivities of 37 compounds, and typically 0.85 times."}, "notes": ["The mesh of phonons stands for a supercell 12 Å wide. The electrons' smearing of 0.4 eV, with which the phonons were calculated, can hide a weak charge-density wave. For the sums over the Fermi surface, the phonons and their coupling were interpolated onto a much denser mesh.", "The resistivity that is given without an axis is the inverse of the conductivity's mean over directions, the mean free path is a mean too, and the plasma energy a root mean square.", "In our tests on 20 superconductors, λ in r²SCAN was typically 1.5 times the value inferred from experiment."], "caution": "Some of these results are doubtful; see the notes after them.", "values": {"resistivity_300K_microohm_cm": 5.9, "resistivity_by_axis_300K_microohm_cm": {"a": 5.7, "b": 6.4, "c": 5.7}, "resistivity_rise_300K_percent_per_K": 0.37, "resistivity_77K_microohm_cm": 0.93, "resistivity_of_8nm_wire_along_best_of_three_axes_300K_microohm_cm": 14, "current_weighted_mean_free_path_300K_nm": 11, "drude_lifetime_300K_fs": 7.0, "electronic_thermal_conductivity_by_wiedemann_franz_300K_W_per_m_K": 120, "plasma_energy_eV": 10.9, "plasma_energy_by_axis_eV": {"a": 11, "b": 10, "c": 11}, "root_mean_square_fermi_speed_1e6_m_per_s": 1.41, "states_of_both_spins_at_fermi_level_per_eV_per_atom": 0.37, "electron_phonon_coupling_lambda": 0.7, "transport_electron_phonon_coupling": 0.63, "phonon_energy_below_which_half_of_the_transport_coupling_lies_meV": 15, "phonon_energy_below_which_half_of_the_resistivity_at_77K_lies_meV": 11}, "structure": {"cell": {"a": 3.998, "b": 12.107, "c": 4.027}, "sites": [["Al", "2a", 0, 0, 0], ["Al", "4i", 0, 0.3309, 0], ["Al", "4j", 0, 0.1693, 0.5], ["Ge", "2c", 0.5, 0, 0.5]], "relaxed_in": "r²SCAN", "starting_structure": "a calculated one from the Alexandria database"}, "ground_state": {"method": "r²SCAN", "program": "dft", "energy_above_hull_meV_per_atom": 105, "magnetic_order": "none"}, "notes_on_the_results": {"notes": ["In μΩ cm, the resistivity is 1207 times the transport coupling, λ_tr, over the square of the plasma energy in eV, times 0.95 for how fully 300 K excites the phonons, and times 0.97 for the rest: the current favours the states that scatter least, and the bands change within kT of the Fermi level. The rise with temperature and the value at 77 K are by Ziman's formula, which at 77 K lay 10 to 80% above the full Boltzmann equation in our tests.", "The wire is a square one along c, the best of three directions at right angles, whose walls scatter every electron diffusely. Wires in other directions may differ: in our two tests on cubic metals, they gave up to 7% more in NiAl, and about twice as much in ReO₃.", "The mean free path isn't scaled to the converged plasma energy, and its convergence with the mesh for the Fermi surface wasn't checked. With an eighth of the points on the mesh for the Fermi surface, the resistivity comes out within 1%, and the wire's differs by under 1%. The full mesh's density of states is within 3% of the converged one. The phonons' own mesh wasn't refined. The phonons were calculated directly at none of the wavevectors that would double the primitive cell, so an instability there could be missed."]}, "run_times": {"this_property": ["r²SCAN single point, 2 runs (6 atoms): 4 s (120 k-points) and 6 s (900 k-points) on 4 vCPUs (Intel Xeon).", "r²SCAN relaxation (6 atoms, 400 k-points, 10 steps): 10 s on 4 vCPUs (AMD EPYC).", "r²SCAN relaxation (6 atoms, 900 k-points, 7 steps): 7 s on 16 vCPUs (Intel Xeon).", "r²SCAN DFPT electron–phonon coupling with its ground state, Boltzmann resistivity and Eliashberg equations (6 atoms, 405 k-points, 15-point q-mesh, 7,680-point fine k- and q-mesh): 36 min on 16 vCPUs (Intel Xeon).", "Together these used 9.7 vCPU-hours."]}}